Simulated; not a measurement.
{"formula": "Ti3Te4", "space_group": "C2/m", "property": "orbital make-up of the electronic states", "method": {"name": "r²SCAN+rVV10, with Löwdin's projections of the states", "program": "our DFT code", "known_error": "In our tests on 61 crystals, our DFT code and VASP agreed within 0.05 eV on a centre and 1 point on a share nine times in ten, but another choice of orbitals often changes a share by 10 to 60% of itself, and typically moves a centre by 0.1 eV, or by 0.3 for an early metal's d and 0.7 for a metal's p."}, "notes": ["Our DFT code projects the states on free atoms' orbitals, made orthogonal by Löwdin's method, and our own script averages over energy, so counts and shares are approximate.", "A shell's centre is the mean energy of the middle 80% of its filled states, over all its element's atoms, and its marks are the means around their 10% and 90% points. Its count includes its share of the bonds, so a formally empty shell has one too.", "Energies are from the Fermi level, and states are counted down to −17 eV. A shell may have gaps between its marks, so its centre is a mean and needn't be a level. Weight in a distant band can pull a mark far out, and the centre too.", "Densities of states are of both spins, and are converged to about 5%, except beside narrow peaks and in dips. Those at the Fermi level are averaged over about 0.1 eV, so beside a steep edge they take in its tail.", "The rest of the states lies in shells that aren't named, such as most elements' outer s, or in no orbital, as between the atoms. Most metals' empty p shells aren't projected on, so their neighbours' counts and shares take in part of that weight.", "These states are calculated without spin–orbit coupling, which would split Te 5p.", "The remaining notes are on the crystal's structure and ground state.", "r²SCAN+rVV10 can give a metal moments that are too large, or that the real one lacks, and can choose the wrong order."], "structure": {"cell": {"a": 14.508, "b": 3.856, "c": 6.979, "beta": 117.91}, "sites": [["Ti", "2a", 0, 0, 0], ["Ti", "4i", 0.2506, 0, 0.2981], ["Te", "4i", 0.1092, 0, 0.4517], ["Te", "4i", 0.3634, 0, 0.0308]], "relaxed_in": "r²SCAN+rVV10", "starting_structure": "a calculated one from the Materials Project"}, "values": {"filled_shells": {"Ti 3d": {"electrons_per_atom": 2.9, "centre_eV": -1.88, "lower_mark_eV": -5.3, "upper_mark_eV": -0.2}, "Te 5s": {"electrons_per_atom": 1.8, "centre_eV": -11.76, "lower_mark_eV": -12.6, "upper_mark_eV": -9.8}, "Te 5p": {"electrons_per_atom": 4.5, "centre_eV": -3.44, "lower_mark_eV": -5.3, "upper_mark_eV": -1.9}}, "states_at_the_fermi_level_per_eV_per_atom": 0.54, "mean_states_per_eV_per_atom_in_ranges_from_the_fermi_level": {"−1.5 to 0 eV": 0.45, "−0.3 to 0 eV": 0.72, "0 to 0.3 eV": 0.44, "0 to 1.5 eV": 0.96}, "shares_at_the_fermi_level_percent": {"Ti 3d": 85, "Te 5p": 10, "the rest": 4}, "states_at_the_fermi_level_per_eV_per_atom_of_its_element": {"Ti 3d": 1.07, "Te 5s": 0.004, "Te 5p": 0.095}}, "ground_state": {"method": "r²SCAN+rVV10", "program": "our DFT code", "energy_above_hull_meV_per_atom": 0, "magnetic_order": "ferrimagnetic"}, "notes_on_the_results": {"notes": ["Within 1.5 eV of the Fermi level the density of states, per eV and atom and averaged over about 0.1 eV, is highest (1.43) at +0.90 eV. Within 1.5 eV of the Fermi level it is lowest (0.092) at −1.00 eV.", "The remaining notes are on the crystal's structure and ground state.", "Spin–orbit coupling takes the ground state's density of states at the Fermi level from 0.54 to 0.69 per eV per atom."]}, "run_times": {"this_property": ["Our DFT code, r²SCAN+rVV10 single point with density of states (7 atoms, 600 k-points, 3,564-point k-mesh for the density of states, spin-polarised): 3.1 min on 16 vCPUs (AMD EPYC)."]}}